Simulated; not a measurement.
{"formula": "Ca3Zn8In", "space_group": "R3m", "property": "orbital make-up of the electronic states", "method": {"name": "r²SCAN, with Löwdin's projections of the states", "program": "our DFT code", "known_error": "In our tests on 61 crystals, our DFT code and VASP agreed within 0.05 eV on a centre and 1 point on a share nine times in ten, but another choice of orbitals often changes a share by 10 to 60% of itself, and typically moves a centre by 0.1 eV, or by 0.3 for an early metal's d and 0.7 for a metal's p."}, "notes": ["Our DFT code projects the states on free atoms' orbitals, made orthogonal by Löwdin's method, and our own script averages over energy, so counts and shares are approximate.", "A shell's centre is the mean energy of the middle 80% of its filled states, over all its element's atoms, and its marks are the means around their 10% and 90% points. Its count includes its share of the bonds, so a formally empty shell has one too.", "In our tests against measurement (in arXiv:1505.05245 and arXiv:2007.11150), r²SCAN put the d states of Zn and Cd 1.6 to 3.2 eV too high.", "Energies are from the Fermi level, and states are counted down to −17 eV. A shell may have gaps between its marks, so its centre is a mean and needn't be a level. Weight in a distant band can pull a mark far out, and the centre too.", "Densities of states are of both spins, and are converged to about 5%, except beside narrow peaks and in dips. Those at the Fermi level are averaged over about 0.1 eV, so beside a steep edge they take in its tail.", "The empty d shell of Ca is projected on for the shares, and not for the counts.", "The d shell of Ca is wide enough to take in part of the neighbours' states, so its weight at the Fermi level can be too high.", "These states are calculated without spin–orbit coupling, which would split In 5p."], "caution": "Some of these results are doubtful; see the notes after them.", "structure": {"cell": {"a": 5.451, "c": 26.574}, "sites": [["Ca", "3a", 0, 0, 0], ["Ca", "3a", 0, 0, 0.1255], ["Ca", "3a", 0, 0, 0.5042], ["Zn", "3a", 0, 0, 0.3142], ["Zn", "3a", 0, 0, 0.8145], ["Zn", "9b", 0.1651, 0.8349, 0.3972], ["Zn", "9b", 0.166, 0.834, 0.8965], ["In", "3a", 0, 0, 0.6293]], "relaxed_in": "r²SCAN", "starting_structure": "a calculated one from the Alexandria database"}, "values": {"filled_shells": {"Zn 3d": {"electrons_per_atom": 10.0, "centre_eV": -7.55, "lower_mark_eV": -8.0, "upper_mark_eV": -7.1}, "In 5s": {"electrons_per_atom": 1.7, "centre_eV": -5.51, "lower_mark_eV": -8.4, "upper_mark_eV": -1.7}, "In 5p": {"electrons_per_atom": 3.3, "centre_eV": -2.91, "lower_mark_eV": -6.9, "upper_mark_eV": -0.6}}, "states_at_the_fermi_level_per_eV_per_atom": 0.38, "mean_states_per_eV_per_atom_in_ranges_from_the_fermi_level": {"−1.5 to 0 eV": 0.38, "−0.3 to 0 eV": 0.36, "0 to 0.3 eV": 0.38, "0 to 1.5 eV": 0.44}, "shares_at_the_fermi_level_percent": {"Ca 3d": 36, "In 5p": 8, "In 5s": 2, "Zn 3d": 1, "the rest": 53}, "states_at_the_fermi_level_per_eV_per_atom_of_its_element": {"Ca 3d": 0.55, "Zn 3d": 0.008, "In 5s": 0.083, "In 5p": 0.35}}, "ground_state": {"method": "r²SCAN", "program": "our DFT code", "energy_above_hull_meV_per_atom": 91, "magnetic_order": "none"}, "notes_on_the_results": {"notes": ["Within 1.5 eV of the Fermi level the density of states, per eV and atom and averaged over about 0.1 eV, is highest (0.64) at the upper end of that range. Within 1.5 eV of the Fermi level it is lowest (0.28) at −1.10 eV.", "The rest of the states lies in shells that aren't named, such as most elements' outer s, or in no orbital, as between the atoms. At the Fermi level it is so large that the named shells are a poor description. Most metals' empty p shells aren't projected on, so their neighbours' counts and shares take in part of that weight."]}, "run_times": {"this_property": ["Our DFT code, r²SCAN single point with density of states, 2 runs (12 atoms, 8×8×8 k-mesh, 14×14×14 k-mesh for the density of states): 53 to 61 s each on 16 vCPUs (AMD EPYC).", "Of these, the runs added for the analysis of the shells (methods run: r²SCAN) used 16 vCPU-minutes.", "Of these, the runs added for the analysis of the Fermi level (methods run: r²SCAN) used 14 vCPU-minutes.", "A calculation may also rest on runs that weren't added for it."]}}